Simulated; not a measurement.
{"series": "The ions of HfFₙ(NMe2)2, in the gas", "what_changes": "the number of F ligands, n", "about": "These values are gathered from the members' own records, and the series may have further members that aren't given here. A pair of members is compared in the methods that have both. The methods disagree on it if two put it in opposite orders, each by more than any stated margin, and it's otherwise too close to tell if one is within that margin. Signs are counted likewise. A percentage is null where the mean size is within the margin. Agreement between methods doesn't show that they're right.", "quantities": [{"quantity": "the vertical ionisation energy, in eV", "methods_and_checks": ["Single points in PySCF, in a triple-zeta basis with diffuse functions (quadruple zeta for CCSD(T)), on ωB97X-D3(BJ) structures, with a shared spin–orbit shift and, unless the value is vertical, zero-point energy. A member may never have been made. The check that follows covers only the members that are marked as within it. On 24 measured vertical ionisation energies of transition metals' compounds (d⁰ and d¹⁰ halides and oxides, metallocenes and two carbonyls), ωB97M-V is off by a mean of 0.22 eV (2.3%), which passes the limit of 5% that was set beforehand, as do its trends."], "members": [{"member": "Hf(NMe2)2", "ωB97M-V": 6.07, "PBE0-D3(BJ)": 5.8, "r²SCAN-D4": 5.65, "B2GP-PLYP-D3(BJ)": 5.89, "CCSD(T)": 6.1}, {"member": "HfF(NMe2)2", "ωB97M-V": 6.14, "PBE0-D3(BJ)": 6.18, "r²SCAN-D4": 6.24, "B2GP-PLYP-D3(BJ)": 6.09}, {"member": "HfF2(NMe2)2", "ωB97M-V": 8.4, "PBE0-D3(BJ)": 8.21, "r²SCAN-D4": 7.96, "B2GP-PLYP-D3(BJ)": 8.4}], "agreement": {"margin": 0.05, "all methods": {"on_each_member's_sign": {"agree": 3, "disagree": 0}, "on_each_pair's_order": {"agree": 3, "disagree": 0}}, "PBE0-D3(BJ) against ωB97M-V": {"on_each_member's_sign": {"agree": 3, "disagree": 0}, "on_each_pair's_order": {"agree": 3, "disagree": 0}, "mean_difference": -0.14, "mean_absolute_difference_as_percent_of_the_mean_size": 2.4, "mean_absolute_difference_in_changes_between_members_as_percent_of_their_mean_size": 13.3}, "r²SCAN-D4 against ωB97M-V": {"on_each_member's_sign": {"agree": 3, "disagree": 0}, "on_each_pair's_order": {"agree": 3, "disagree": 0}, "mean_difference": -0.253, "mean_absolute_difference_as_percent_of_the_mean_size": 4.7, "mean_absolute_difference_in_changes_between_members_as_percent_of_their_mean_size": 23.2}, "B2GP-PLYP-D3(BJ) against ωB97M-V": {"on_each_member's_sign": {"agree": 3, "disagree": 0}, "on_each_pair's_order": {"agree": 3, "disagree": 0}, "mean_difference": -0.0767, "mean_absolute_difference_as_percent_of_the_mean_size": 1.1, "mean_absolute_difference_in_changes_between_members_as_percent_of_their_mean_size": 7.7}}}, {"quantity": "the adiabatic ionisation energy, in eV", "methods_and_checks": ["Single points in PySCF, in a triple-zeta basis with diffuse functions (quadruple zeta for CCSD(T)), on ωB97X-D3(BJ) structures, with a shared spin–orbit shift and, unless the value is vertical, zero-point energy. A member may never have been made. Each ion has the lowest form that any start reached. Other isomers weren't searched for, and may lie lower. The check that follows covers only the members that are marked as within it. On 23 measured adiabatic ionisation energies of transition metals' compounds (small oxides, carbonyls, Cp compounds and three monofluorides), ωB97M-V is off by a mean of 0.22 eV (2.9%), which passes the limit of 5% that was set beforehand, as do its trends."], "members": [{"member": "Hf(NMe2)2", "ωB97M-V": 5.87, "PBE0-D3(BJ)": 5.61, "r²SCAN-D4": 5.44, "B2GP-PLYP-D3(BJ)": 5.72, "CCSD(T)": 5.95}, {"member": "HfF(NMe2)2", "ωB97M-V": 5.96, "PBE0-D3(BJ)": 5.98, "r²SCAN-D4": 6.02, "B2GP-PLYP-D3(BJ)": 5.92}, {"member": "HfF2(NMe2)2", "ωB97M-V": 7.76, "PBE0-D3(BJ)": 7.51, "r²SCAN-D4": 7.35, "B2GP-PLYP-D3(BJ)": 7.72}], "agreement": {"margin": 0.05, "all methods": {"on_each_member's_sign": {"agree": 3, "disagree": 0}, "on_each_pair's_order": {"agree": 3, "disagree": 0}}, "PBE0-D3(BJ) against ωB97M-V": {"on_each_member's_sign": {"agree": 3, "disagree": 0}, "on_each_pair's_order": {"agree": 3, "disagree": 0}, "mean_difference": -0.163, "mean_absolute_difference_as_percent_of_the_mean_size": 2.7, "mean_absolute_difference_in_changes_between_members_as_percent_of_their_mean_size": 14.8}, "r²SCAN-D4 against ωB97M-V": {"on_each_member's_sign": {"agree": 3, "disagree": 0}, "on_each_pair's_order": {"agree": 3, "disagree": 0}, "mean_difference": -0.26, "mean_absolute_difference_as_percent_of_the_mean_size": 4.6, "mean_absolute_difference_in_changes_between_members_as_percent_of_their_mean_size": 25.9}, "B2GP-PLYP-D3(BJ) against ωB97M-V": {"on_each_member's_sign": {"agree": 3, "disagree": 0}, "on_each_pair's_order": {"agree": 3, "disagree": 0}, "mean_difference": -0.0767, "mean_absolute_difference_as_percent_of_the_mean_size": 1.2, "mean_absolute_difference_in_changes_between_members_as_percent_of_their_mean_size": 5.8}}}, {"quantity": "the adiabatic electron affinity, in eV", "methods_and_checks": ["Single points in PySCF, in a triple-zeta basis with diffuse functions (quadruple zeta for CCSD(T)), on ωB97X-D3(BJ) structures, with a shared spin–orbit shift and, unless the value is vertical, zero-point energy. A member may never have been made. Each ion has the lowest form that any start reached. Other isomers weren't searched for, and may lie lower. The check that follows covers only the members that are marked as within it. On 36 measured adiabatic electron affinities of transition metals' compounds (mostly oxides and carbonyls, with only two halides), ωB97M-V is off by a mean of 0.20 eV (9.8%), which passes the limit of 12% that was set beforehand, as do its trends."], "members": [{"member": "Hf(NMe2)2", "note": "In ωB97M-V the anion lies above the neutral and a free electron, so it's at best metastable. Hf(NMe2)2⁻ holds its electron so weakly that more diffuse functions might bind it markedly more.", "ωB97M-V": -0.09, "PBE0-D3(BJ)": 0.09, "r²SCAN-D4": 0.25, "B2GP-PLYP-D3(BJ)": -0.06, "CCSD(T)": -0.06}, {"member": "HfF(NMe2)2", "ωB97M-V": 0.37, "PBE0-D3(BJ)": 0.29, "r²SCAN-D4": 0.24, "B2GP-PLYP-D3(BJ)": 0.4}, {"member": "HfF2(NMe2)2", "note": "In ωB97M-V the anion lies above the neutral and a free electron, so it's at best metastable.", "ωB97M-V": -0.18, "PBE0-D3(BJ)": -0.18, "r²SCAN-D4": -0.13, "B2GP-PLYP-D3(BJ)": -0.19}], "agreement": {"margin": 0.05, "all methods": {"on_each_member's_sign": {"agree": 2, "disagree": 1}, "on_each_pair's_order": {"agree": 2, "disagree": 0, "too_close_to_tell": 1}}, "PBE0-D3(BJ) against ωB97M-V": {"on_each_member's_sign": {"agree": 2, "disagree": 1}, "on_each_pair's_order": {"agree": 3, "disagree": 0}, "mean_difference": 0.0333, "mean_absolute_difference_as_percent_of_the_mean_size": 40.6, "mean_absolute_difference_in_changes_between_members_as_percent_of_their_mean_size": 47.3}, "r²SCAN-D4 against ωB97M-V": {"on_each_member's_sign": {"agree": 2, "disagree": 1}, "on_each_pair's_order": {"agree": 2, "disagree": 0, "too_close_to_tell": 1}, "mean_difference": 0.0867, "mean_absolute_difference_as_percent_of_the_mean_size": 81.2, "mean_absolute_difference_in_changes_between_members_as_percent_of_their_mean_size": 85.5}, "B2GP-PLYP-D3(BJ) against ωB97M-V": {"on_each_member's_sign": {"agree": 3, "disagree": 0}, "on_each_pair's_order": {"agree": 3, "disagree": 0}, "mean_difference": 0.0167, "mean_absolute_difference_as_percent_of_the_mean_size": 10.9, "mean_absolute_difference_in_changes_between_members_as_percent_of_their_mean_size": 7.3}}}, {"quantity": "the peak of the total cross section for ionisation by electrons, in Å²", "methods_and_checks": ["The binary-encounter-Bethe (BEB) model, on PySCF's Hartree–Fock orbitals with its threshold moved to DFT's ionisation energy, or on G₀W₀'s levels from ωB97X-D3(BJ). Both have core potentials beyond Ne. On 1 measured peak cross section of a transition metal's compound, BEB on Hartree–Fock's levels is off by 0.30 Å² (2.0%), but that is too few to judge."], "members": [{"member": "Hf(NMe2)2", "BEB on Hartree–Fock's levels": 21.1, "BEB on G₀W₀'s levels": 24.0}, {"member": "HfF(NMe2)2", "BEB on Hartree–Fock's levels": 20.4, "BEB on G₀W₀'s levels": 23.4}, {"member": "HfF2(NMe2)2", "BEB on Hartree–Fock's levels": 20.0, "BEB on G₀W₀'s levels": 23.1}], "agreement": {"BEB on G₀W₀'s levels against BEB on Hartree–Fock's levels": {"on_each_member's_sign": {"agree": 3, "disagree": 0}, "on_each_pair's_order": {"agree": 3, "disagree": 0}, "mean_difference": 3.0, "mean_absolute_difference_as_percent_of_the_mean_size": 14.6, "mean_absolute_difference_in_changes_between_members_as_percent_of_their_mean_size": 18.2}}}, {"quantity": "the mean static electronic polarisability, in Å³", "methods_and_checks": ["ωB97M-V without its VV10 term, in PySCF, with all electrons in x2c-TZVPPall and diffuse functions. The polarisability is the electronic part alone, from the dipole in small static fields. The check that follows covers only the members that are marked as within it. On 16 measured polarisabilities (of hydrides, halides, three metallocenes and OsO4), ωB97M-V is off by a mean of 0.31 Å³ (3.6%), which passes the limit of 6% that was set beforehand, as do its trends."], "members": [{"member": "Hf(NMe2)2", "ωB97M-V": 22.2}, {"member": "HfF(NMe2)2", "ωB97M-V": 18.3}, {"member": "HfF2(NMe2)2", "ωB97M-V": 16.0}]}]}